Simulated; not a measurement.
{"formula": "EuAg5", "space_group": "P6/mmm", "property": "phonon-limited electrical resistivity", "method": {"name": "Harmonic phonons and their coupling to each spin's electrons by linear response in PBEsol, without spin–orbit coupling, and then the Boltzmann equation with the spins held in the ground state's order, whose result our own script scales to the converged plasma energies", "program": "dft", "known_error": "It leaves out magnons and disorder of the spins, and in our tests it gave 0.24 to 0.79 times the measured resistivities of seven magnets that are ordered at 300 K, and Fe's current a polarisation of 21%, against 77% measured in a film (arXiv:2412.20531), but no crystal in those tests has f electrons among its bands."}, "notes": ["The mesh of phonons stands for a supercell 11 Å wide.", "The resistivity that is given without an axis is the inverse of the conductivity's mean over directions, any mean free path is a mean too, and each plasma energy a root mean square.", "The current is shared between the spins by Ziman's formula, as if only phonons scattered, and no collision flipped a spin.", "Magnons and disorder of the spins are left out. They add to the resistivity and mix the two spins' currents, the more so the nearer the ordering temperature is, which isn't calculated here. PBEsol treats the f electrons of Eu as ordinary band electrons, which is wrong where they are nearly localised.", "A magnet's phonons are interpolated plainly, with no correction from the mesh for the Fermi surface, which can put λ a fifth or more off.", "These numbers are for spins that are held in order, which can itself make directions differ. If the real crystal orders only below 300 K, or not at all, then at 300 K its current isn't polarised, and any disordered moments may scatter more than the phonons do.", "It's in PBEsol since we don't run r²SCAN's linear response on magnets.", "The remaining notes are on the crystal's structure and ground state.", "r²SCAN puts Eu's filled 4f levels too high, which narrows the gap of a compound of divalent Eu or closes it, and its volume can be 5% too small.", "r²SCAN can choose the wrong magnetic order in a metal."], "caution": "Some of these results are doubtful; see the notes after them.", "structure": {"cell": {"a": 5.635, "c": 4.629}, "sites": [["Eu", "1a", 0, 0, 0], ["Ag", "2c", "1/3", "2/3", 0], ["Ag", "3g", 0.5, 0, 0.5]], "relaxed_in": "r²SCAN", "starting_structure": "a measured one from the Crystallography Open Database"}, "values": {"resistivity_300K_microohm_cm": 9.8, "resistivity_by_axis_300K_microohm_cm": {"a": 14, "c": 6.1}, "current_weighted_mean_free_path_300K_nm": 14, "currents_spin_polarisation_towards_the_majority_percent": -23, "largest_size_of_that_polarisation_along_any_direction_percent": 24, "carriers_by_spin": {"majority": {"plasma_energy_eV": 3.4, "states_at_fermi_level_per_eV_per_atom": 0.35, "electron_phonon_coupling_lambda": 0.22, "transport_electron_phonon_coupling": 0.25}, "minority": {"plasma_energy_eV": 4.2, "states_at_fermi_level_per_eV_per_atom": 0.16, "electron_phonon_coupling_lambda": 0.23, "transport_electron_phonon_coupling": 0.24}}}, "ground_state": {"method": "r²SCAN", "program": "dft", "energy_above_hull_meV_per_atom": 0, "magnetic_order": "ferromagnetic"}, "notes_on_the_results": {"notes": ["The values aren't for the structure given, but for the one to which it relaxes again in PBEsol, where its volume is 4.0% smaller. The moments within its atoms' spheres are 1% below the ground state's, and its net moment is 7.16 μB per formula unit, against the ground state's 7.26.", "Any mean free path isn't scaled to the converged plasma energies, and its convergence wasn't checked. With an eighth of the points on the mesh for the Fermi surface, the resistivity differs by up to 10%. For a spin that carries much of the current, the density of states on the mesh for the Fermi surface is 5% below the converged one, so λ is probably about as much too low. The phonons' own mesh wasn't refined. At q = (0, 0, 0.5) and q = (0.5, 0, 0.5) in the reciprocal axes of the cell that is given, where a distortion would double the primitive cell, the phonons are merely interpolated, so an instability there could be missed."]}, "run_times": {"this_property": ["PBEsol single point, 2 runs (6 atoms, spin-polarised): 7 s (80 k-points) and 25 s (891 k-points) on 4 vCPUs (Intel Xeon).", "PBEsol relaxation (6 atoms, 392 k-points, spin-polarised, 6 steps): 27 s on 4 vCPUs (Intel Xeon).", "PBEsol DFPT electron–phonon coupling with its ground state and Boltzmann resistivity (6 atoms, 324 k-points, 12-point q-mesh, 6,144-point fine k- and q-mesh, spin-polarised): 28 min on 60 vCPUs (Intel Xeon).", "Together these used 28 vCPU-hours."]}}